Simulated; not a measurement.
{"title": "Dissociative adsorption, on bare Ta(110): BH₃ monomer dissociates at its bond to H", "sort": "dissociative adsorption", "process": "Steps of this sort occur in chemical vapour and atomic layer deposition. These molecules and this surface are one of many combinations that were calculated for comparison, and need not be a working process.", "equation": "BH₃ → BH₂* + H*", "notation": "A star marks what is bound to the surface. BH₃ arrives as a monomer. Such compounds can form dimers or chains, and the energies leave out what it takes to part those.", "surface": "bare Ta(110)", "molecules": ["BH₃, borane"], "series": [{"series": "on several surfaces: BH₃ monomer dissociates at its bond to H", "what_changes": "the surface", "here": "bare Ta(110)"}, {"series": "on bare Ta(110): BL₃ dissociates at its bond to L", "what_changes": "the ligand L", "here": "H (monomer)"}], "method": {"slab": "The slab was cut from the bulk crystal, with 4 atomic layers. The lowest 2 are held at the bulk's places. The cell has r²SCAN+rVV10's own lattice constants. For this record DFT relaxed all but the 32 held atoms of the slab's 64 (Ta₆₄), in a periodic cell of 11.41 by 11.41 Å at 109° (1.23 nm²) that is 22.5 Å high.", "dft": "Plane-wave PAW DFT in our DFT code, with a cutoff of 510 eV (around which the plane waves fade out), a 3×3 mesh of k-points shifted from Γ by 0.5 and 0.5 of a step, Gaussian smearing of 0.2 eV and a dipole correction. Each gas is one molecule in a box, at the same cutoff. Structures were converged on r²SCAN+rVV10's own forces, to 0.03 eV/Å unless a doubt says otherwise, by our optimiser, in which a learned potential only chooses the next point. Each energy is then a single point with a search for lower electronic states, magnetic ones included. The values in rev-vdW-DF2 and RPBE are such single points on r²SCAN+rVV10's structures, and not those methods' own minima or saddles. RPBE has no dispersion term, so can put a state that dispersion binds, as it does a large adsorbed molecule, far too high.", "search": "Paths were searched with the potential PET-MAD (PET-MAD-S 1.6, learned from r²SCAN without spin), with D3(BJ) added. From 6 choices of reacting atoms it relaxed 224 poses with the bonds half made, tried to climb from 32 of them to saddles, and drove the bonds from 20 other starts, and found 38 paths, repeats included. The choices were of these sorts: over one Ta atom; with the molecule's B brought to a Ta atom bonded to ten Ta, and its H to a Ta atom bonded to ten Ta. A second learned potential made 175 further searches for saddles and relaxed 200 poses of the adsorbed gas. 6 of the lowest paths were then tried in DFT. The record gives one that runs downhill from the gas if there is one, and otherwise the lowest, preferring those without side reactions. Each saddle has a negative curvature in DFT, and was followed down on both sides. A lower path, or another reaction altogether, may exist. Any barrier between the gas and the path's start wasn't searched for in DFT.", "zero_point_terms": "They are harmonic, from the vibrations of 5 atoms at and around the reacting bonds, with all the others held. Each is for r²SCAN+rVV10's own states, and needn't suit a method whose value is between others.", "warnings": "The optimiser's points go through the program's interface for dynamics, which can warn of a trajectory's energy whenever the search jumps to an unrelated structure. A real change of electronic state at a given structure shows against its single point, and is then listed as a doubt."}, "known_errors": ["This sort of step missed our check against measurements. Against 10 barriers from the gas to the dissociation of H₂, CH₄ and NH₃ on elemental metals, derived from experiments, r²SCAN+rVV10 was off by 0.34 eV on average (55% of their mean size), and too low in 9. Of 24 differences over 0.3 eV between those cases, r²SCAN+rVV10 had the right sign in 24, and was off by 0.26 eV (35%) on average. Most of the references are for a rigid face, where ours relaxes. That of H₂ on Ru is on the way in from the gas, where ours is a later saddle. No precursor was checked.", "In 97 random steps of this kind, searched with one potential, a second search with twice the tries found a path more than 0.1 eV lower, or one with no barrier, in 16, where barriers averaged 0.9 eV. Three slower ones hadn't ended, and neither search can find a mechanism that wasn't among its routes.", "On our structures, mostly of non-metals, VASP's single points repeated 133 of r²SCAN+rVV10's barriers to 0.008 eV on average (1% of their mean size), and 159 reaction energies to 0.012 eV (1%). A finer k-mesh moved such values by under 0.01 eV on average (under 1%), and by 0.17 eV at most.", "Energies are electronic ones, extrapolated to no smearing, with no zero-point, thermal or entropy terms and no spin–orbit coupling. They hold for this slab and coverage, and the slab's size wasn't varied for this case."], "reacting_bonds": {"site_and_mechanism": "over one Ta atom", "bonds_to_break": ["B65–H66"], "pairs_that_the_search_drew_together": ["B65–Ta50", "H66–Ta50"]}, "outcome": "One saddle was found on the path.", "values": [{"quantity": "barrier", "definition": "The energy of the saddle less that of the path's start.", "eV": {"r²SCAN+rVV10": 0.09, "rev-vdW-DF2": 0.08, "RPBE": 0.07}, "agreement": "The slab's 2 methods with dispersion span 0.01 eV.", "zero_point_term_to_add_eV": {"r²SCAN+rVV10": -0.06}}, {"quantity": "saddle's energy from the gas", "definition": "The energy of the saddle less that of the reactants apart. It's negative where the saddle lies below the gas's level.", "eV": {"r²SCAN+rVV10": -3.09, "rev-vdW-DF2": -2.7, "RPBE": -2.26}, "agreement": "The slab's 2 methods with dispersion agree on the sign, and span 0.39 eV, or 13% of r²SCAN+rVV10's value. RPBE, without dispersion, has the same sign as r²SCAN+rVV10.", "zero_point_term_to_add_eV": {"r²SCAN+rVV10": -0.02}}, {"quantity": "reverse barrier", "definition": "The energy of the saddle less that of the path's end.", "eV": {"r²SCAN+rVV10": 0.62, "rev-vdW-DF2": 0.51, "RPBE": 0.51}, "agreement": "The slab's 2 methods with dispersion span 0.11 eV, or 18% of r²SCAN+rVV10's value.", "zero_point_term_to_add_eV": {"r²SCAN+rVV10": -0.03}}, {"quantity": "adsorption energy", "definition": "The energy of the path's start less that of the reactants apart. It's negative where the gas binds, before it reacts. Only places near the reacting sites were searched.", "eV": {"r²SCAN+rVV10": -3.18, "rev-vdW-DF2": -2.78, "RPBE": -2.34}, "agreement": "The slab's 2 methods with dispersion agree on the sign, and span 0.40 eV, or 13% of r²SCAN+rVV10's value. RPBE, without dispersion, has the same sign as r²SCAN+rVV10.", "zero_point_term_to_add_eV": {"r²SCAN+rVV10": 0.03}}, {"quantity": "reaction energy", "definition": "The energy of the path's end less that of the reactants apart. It's negative where the step releases energy. The product is the minimum in which this path ends, and may not be the lowest.", "eV": {"r²SCAN+rVV10": -3.71, "rev-vdW-DF2": -3.21, "RPBE": -2.78}, "agreement": "The slab's 2 methods with dispersion agree on the sign, and span 0.50 eV, or 13% of r²SCAN+rVV10's value. RPBE, without dispersion, has the same sign as r²SCAN+rVV10.", "zero_point_term_to_add_eV": {"r²SCAN+rVV10": 0.01}}, {"quantity": "reaction energy to the lowest product found", "definition": "The same equation's energy, to the lowest product of a separate search over sites and conformers, which a learned potential proposed and DFT relaxed. No path to that product was calculated. This case's series take this value. Its route or site, before it relaxed: with the molecule's B brought to a Ta atom bonded to ten Ta, and its H to a Ta atom bonded to ten Ta. In it B65 is bonded to H68, H67, Ta49, Ta54, Ta50 and Ta53; H66 is bonded to Ta62, Ta50 and Ta61.", "eV": {"r²SCAN+rVV10": -3.92, "rev-vdW-DF2": -3.4, "RPBE": -2.99}, "agreement": "The slab's 2 methods with dispersion agree on the sign, and span 0.52 eV, or 13% of r²SCAN+rVV10's value. RPBE, without dispersion, has the same sign as r²SCAN+rVV10."}], "rate_constants": {"about": "log₁₀ of rates in s⁻¹ over one saddle at one site, by harmonic transition-state theory. Each takes its method's energies, and r²SCAN+rVV10's quantum vibrations of the atoms that the zero-point terms cover, with those under 50 cm⁻¹ raised to that. The spread is that of the methods with dispersion. It isn't the whole error, since tunnelling, other paths, anharmonic motion and the other atoms' entropy are left out. None is given where a barrier is too low for the theory, or from a molecule that the method binds by under 3kT. They haven't been checked against measurements, and aren't rates of growth or etching.", "tables": [{"of": "Backwards from the path's end over the saddle.", "rates": [{"celsius": 100, "log10_per_second": {"r²SCAN+rVV10": 5.0, "rev-vdW-DF2": 6.5, "RPBE": 6.5}, "spread_in_decades": 1.5}, {"celsius": 200, "log10_per_second": {"r²SCAN+rVV10": 6.8, "rev-vdW-DF2": 8.0, "RPBE": 7.9}, "spread_in_decades": 1.2}, {"celsius": 300, "log10_per_second": {"r²SCAN+rVV10": 8.0, "rev-vdW-DF2": 8.9, "RPBE": 8.9}, "spread_in_decades": 0.9}, {"celsius": 400, "log10_per_second": {"r²SCAN+rVV10": 8.8, "rev-vdW-DF2": 9.6, "RPBE": 9.6}, "spread_in_decades": 0.8}]}]}, "states": {"about": "All of these are r²SCAN+rVV10's, unless a key names another method. An atom's number is its place in the cell, and a bonded neighbour is any atom within about 1.3 times the sum of the covalent radii, which at a saddle can be a mere contact. Energies count from the surface before the step, with any arriving gas far away. An imaginary wavenumber is from DFT's curvature along a direction that the optimiser's model gave, so its size is a lower limit. Stiff vibrations are the harmonic ones above 1300 cm⁻¹, of the atoms around the reacting bonds alone. Where a molecule has no bound empty level, its LUMO is a state of its box. A d band's centre is taken from 10 eV below the Fermi level to 5 eV above. The dipole is the whole cell's, and is positive where its positive end is on top.", "in_order": [{"state": "the surface before the step", "is": "a minimum", "bonded_neighbours_Å": {"Ta50": "10 Ta at 2.78 to 3.30"}, "bader_charges_e": {"Ta50": -0.13}, "work_function_eV": 4.98, "d_band_centres_from_the_fermi_level_eV": {"Ta50": 0.65}, "dipole_e_Å": 0.04}, {"state": "the arriving gas", "is": "a molecule of BH₃", "lengths_Å": {"B65–H66": 1.19}, "stiff_vibrations_per_cm": [2562, 2691, 2692], "bonded_neighbours_Å": {"B65": "H67 1.19, H68 1.19, H66 1.19", "H66": "B65 1.19"}, "bader_charges_e": {"B65": 1.94, "H66": -0.65}, "homo_lumo_gap_eV": {"r²SCAN+rVV10": 6.27}}, {"state": "the path's start", "is": "a minimum", "energy_eV": -3.18, "lengths_Å": {"B65–H66": 1.36, "B65–Ta50": 2.35, "H66–Ta50": 1.96}, "stiff_vibrations_per_cm": [1391, 1427, 1512, 2542], "bonded_neighbours_Å": {"Ta50": "H66 1.96, B65 2.35, 10 Ta at 2.76 to 3.47", "B65": "H68 1.20, H67 1.36, H66 1.36, Ta61 2.35, Ta50 2.35, Ta62 2.71, Ta49 2.80", "H66": "B65 1.36, Ta50 1.96, Ta49 2.23"}, "bader_charges_e": {"Ta50": 0.22, "B65": 0.61, "H66": -0.58, "sum over the atoms from the gas": -1.13}, "work_function_eV": 4.96, "dipole_e_Å": 0.06, "other_bonds_since_the_reactants": "Ta49–B65, Ta49–H66, Ta49–H67, Ta61–B65, Ta61–H67 and Ta62–B65 formed"}, {"state": "the saddle", "is": "a saddle", "energy_eV": -3.09, "lengths_Å": {"B65–H66": 1.73, "B65–Ta50": 2.33, "H66–Ta50": 1.94}, "imaginary_wavenumber_per_cm": 654, "stiff_vibrations_per_cm": [1362, 2039, 2520], "bonded_neighbours_Å": {"Ta50": "H66 1.94, B65 2.33, 10 Ta at 2.78 to 3.41", "B65": "H68 1.20, H67 1.27, Ta61 2.28, Ta50 2.33, Ta62 2.68, Ta49 2.91", "H66": "Ta50 1.94, Ta49 1.99"}, "bader_charges_e": {"Ta50": 0.29, "B65": 0.46, "H66": -0.48, "sum over the atoms from the gas": -1.23}, "work_function_eV": 4.92, "dipole_e_Å": 0.08, "other_bonds_since_the_reactants": "Ta49–B65, Ta49–H66, Ta61–B65, Ta61–H67 and Ta62–B65 formed"}, {"state": "the path's end", "is": "a minimum", "energy_eV": -3.71, "lengths_Å": {"B65–H66": 2.65, "B65–Ta50": 2.2, "H66–Ta50": 2.02}, "stiff_vibrations_per_cm": [2214, 2314], "bonded_neighbours_Å": {"Ta50": "H66 2.02, H68 2.15, B65 2.20, 10 Ta at 2.84 to 3.38", "B65": "H68 1.24, H67 1.24, Ta61 2.18, Ta50 2.20, Ta62 2.66, Ta49 2.83", "H66": "Ta54 1.98, Ta50 2.02, Ta49 2.03"}, "bader_charges_e": {"Ta50": 0.47, "B65": 0.17, "H66": -0.58, "sum over the atoms from the gas": -1.62}, "work_function_eV": 4.83, "dipole_e_Å": 0.14, "other_bonds_since_the_reactants": "Ta49–B65, Ta49–H66, Ta50–H68, Ta54–H66, Ta61–B65, Ta61–H67 and Ta62–B65 formed"}]}, "structures": {"about": "Positions in Å of the reacting groups and the atoms that hold them, with the vacuum along +z. The slab is periodic in its plane, so two bonded atoms may be printed a cell apart. The minima and saddles are r²SCAN+rVV10's.", "the path's start": "Ta49 3.82 5.37 12.96; Ta50 2.88 8.16 12.89; Ta54 5.75 8.04 12.88; Ta61 0.87 5.32 12.89; Ta62 0.06 8.02 12.94; B65 1.89 6.73 14.47; H66 3.22 6.97 14.41; H67 2.11 5.39 14.41; H68 1.65 6.90 15.63", "the saddle": "Ta49 3.84 5.39 12.94; Ta50 2.87 8.11 12.89; Ta54 5.74 8.04 12.89; Ta61 0.88 5.35 12.93; Ta62 0.02 8.06 12.92; B65 1.78 6.77 14.47; H66 3.50 6.86 14.24; H67 1.67 5.54 14.75; H68 1.87 7.36 15.52", "the path's end": "Ta49 3.81 5.42 12.96; Ta50 2.85 8.10 12.98; Ta54 5.73 8.05 12.88; Ta61 0.90 5.33 12.93; Ta62 -0.07 8.10 12.91; B65 1.74 6.77 14.34; H66 4.34 7.12 13.94; H67 1.19 5.85 14.96; H68 2.24 7.70 14.99"}, "run_times": ["search for the step's paths with the learned potential PET-MAD and D3(BJ) (68 atoms): 798 s on 16 vCPUs (AMD EPYC).", "first guesses at the step's saddles with the learned potential PET-MAD and D3(BJ) (68 atoms): 129 s on 16 vCPUs (Intel Xeon).", "searches for saddles and their ends with a learned potential, and not DFT, 3 runs (68 atoms): 16 to 65 s each on one shared H100.", "turning groups about their bonds, with no energies: 3 s on 4 vCPUs (Intel Xeon).", "relaxations with a learned potential, and not DFT, 2 runs (68 atoms): 18 to 20 s each on one shared H100.", "checks of the proposed structures with the learned potential PET-MAD and D3(BJ), 2 runs (68 atoms): 21 to 71 s each on 8 vCPUs (AMD EPYC).", "r²SCAN+rVV10 relaxation in our DFT code, with the learned potential PET-MAD choosing the steps, 8 runs (64 to 68 atoms): 220 to 978 s each on 16 vCPUs (AMD EPYC, Intel Xeon, Intel Xeon Platinum 8375C).", "r²SCAN+rVV10 single point in our DFT code, with a search for lower electronic states, 11 runs (64 to 68 atoms): 1,048 to 4,359 s each on 16 vCPUs (AMD EPYC, AMD EPYC 9755, Intel Xeon, Intel Xeon 6975P-C, Intel Xeon Platinum 8259CL).", "r²SCAN+rVV10 relaxation of a molecule in our DFT code, with the learned potential PET-MAD choosing the steps (4 atoms): 14 s on 8 vCPUs (AMD EPYC).", "r²SCAN+rVV10 single point of a molecule in our DFT code, with a search for lower electronic states (4 atoms): 16 s on 8 vCPUs (AMD EPYC).", "r²SCAN+rVV10 search for saddles and their ends in our DFT code, with the learned potential PET-MAD choosing the steps (68 atoms): 9,392 s on 16 vCPUs (Intel Xeon).", "search for the lowest product with the learned potential PET-MAD and D3(BJ) (68 atoms): 126 s on 16 vCPUs (Intel Xeon).", "rev-vdW-DF2 single point in our DFT code, with a search for lower electronic states, 2 runs (64 to 68 atoms): 1,046 to 1,591 s each on 16 vCPUs (Intel Xeon).", "RPBE single point in our DFT code, with a search for lower electronic states, 2 runs (64 to 68 atoms): 625 to 704 s each on 16 vCPUs (Intel Xeon).", "rev-vdW-DF2 single point of a molecule in our DFT code, with a search for lower electronic states (4 atoms): 22 s on 8 vCPUs (AMD EPYC 9755).", "RPBE single point of a molecule in our DFT code, with a search for lower electronic states (4 atoms): 10 s on 8 vCPUs (AMD EPYC 9755).", "rev-vdW-DF2 single points on 3 structures in our DFT code, with a search for lower electronic states (68 atoms): 2,897 s on 16 vCPUs (Intel Xeon).", "RPBE single points on 3 structures in our DFT code, with a search for lower electronic states (68 atoms): 2,084 s on 16 vCPUs (Intel Xeon).", "r²SCAN+rVV10 force constants by finite differences in our DFT code, 4 runs (64 to 68 atoms): 775 to 2,898 s each on 16 vCPUs (AMD EPYC, Intel Xeon).", "r²SCAN+rVV10 force constants by finite differences in our DFT code (4 atoms): 91 s on 8 vCPUs (AMD EPYC 9755)."]}